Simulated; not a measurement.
{"formula": "Nb2Cr4Ge3C3", "space_group": "C2/c", "property": "magnetic ground state among collinear orders", "method": {"name": "r²SCAN", "program": "dft", "known_error": "On metals of V to Ni other than oxides and halides in our tests, it told rightly whether a magnet has a net moment or is an antiferromagnet in 82 of 96, made strong magnets' net moments 14% too large on average, and gave moments to 13 of 22 that have no magnetic order. Its competing phases and elements may have used any of our builds. Put on one zero, their energies agreed within 0.13 meV per atom in nine of ten, but about one magnetic run in fifty ended in another state."}, "notes": ["The moments are spins alone, and a site's is that within a sphere whose radius is about 0.4 of its atom's shortest bond.", "A label such as Cr1 counts that element's sites, in the structure's order.", "r²SCAN puts the magnetic metals Cr, Fe and Co too low in energy beside many of their compounds, so one that has been made can seem unstable, most of all where that element is among its competing phases.", "Plain r²SCAN's moments in the antiferromagnetic metals that we tested were about right where the measured ones are large, but 1 to 2 μB too high where those are about 2 μB or less. Plain r²SCAN also gives moments, small or large, to many metals that have no magnetic order."], "caution": "Some of these results are doubtful; see the notes after them.", "values": {"magnetic_order": "antiferromagnetic", "kind_of_order_is_decided_in_this_method": true, "net_moment_μB_per_formula_unit": 0.0, "site_moments_μB": {"Nb": [0.04, -0.04], "Cr1": [1.94, -1.94, 1.4, -1.4], "Cr2": [1.93, -1.93, 1.38, -1.38], "Ge1": [0.07, -0.07], "Ge2": [0.07, -0.07]}, "list_of_orders": [{"order": "the ground state's order (spins opposed in all of the Cr2–Cr2 pairs at 2.72 Å, all of the Cr1–Cr1 pairs at 2.72 Å, all of the Cr1–Cr2 pairs at 2.73 Å and none at 3.99 Å)", "energy_meV_per_magnetic_atom": -53}, {"order": "spins opposed in half of the Cr2–Cr2 pairs at 2.72 Å, all of the Cr1–Cr1 pairs at 2.72 Å, all of the Cr1–Cr2 pairs at 2.73 Å and none at 3.99 Å", "energy_meV_per_magnetic_atom": -29}, {"order": "parallel spins", "energy_meV_per_magnetic_atom": 0}]}, "structure": {"cell": {"a": 9.228, "b": 5.326, "c": 12.498, "beta": 104.25}, "sites": [["Nb", "8f", 0.0498, 0.0834, 0.8988], ["Cr", "8f", 0.1115, 0.416, 0.0852], ["Cr", "8f", 0.2219, 0.4167, 0.4149], ["Ge", "4e", 0, 0.5404, 0.25], ["Ge", "8f", 0.1882, 0.105, 0.25], ["C", "4c", 0.25, 0.25, 0], ["C", "8f", 0.0849, 0.2544, 0.5001]], "relaxed_in": "r²SCAN", "starting_structure": "a calculated one from the Open Quantum Materials Database"}, "ground_state": {"method": "r²SCAN", "program": "dft", "energy_above_hull_meV_per_atom": 26}, "notes_on_the_results": {"notes": ["By their coarse meshes of k-points, the list's energies can be several meV off.", "Spins are opposed in all of the Cr2–Cr2 pairs at 2.72 Å and in all of the Cr1–Cr1 pairs at 2.72 Å. The spins form (001) layers 2.1 to 4.0 Å apart, two up and two down.", "This is the lowest state found from 67 collinear starts. The list's distances and energies, per Cr, are from rougher runs with fewer k-points, on one structure close to the final one. With the two compared states relaxed and with the full k-points, this state lies 34 meV per Cr below parallel spins. The list leaves out further states, from +10.5 up.", "In its magnetic order, a distortion shifts atoms by up to 0.02 Å, which is averaged out in the structure that is given."]}}